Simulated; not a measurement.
{"formula": "Zn2SnTa2O8", "space_group": "C2/c", "property": "electric field gradients and quadrupole couplings", "method": {"name": "r²SCAN", "program": "dft", "known_error": "In our tests on 74 crystals, 83 quadrupole couplings of various elements lay typically 10% from the measured ones, and within 25% four times in five, though small ones can be far off."}, "notes": ["The gradients are for atoms at rest. Vzz is the tensor's principal value of largest size. A coupling is the size of eQVzz/h, for the isotope's tabulated quadrupole moment Q (Stone, IAEA, INDC(NDS)-0833, 2021). A site's number counts its element's sites in the structure's order.", "Spin–orbit coupling is left out, which can move the gradients at and beside Sn and Ta. In our tests it moved some heavy elements' by next to nothing, and Bi's in Bi₂Se₃ by over half.", "The remaining notes are on the crystal's structure and ground state.", "The gap in r²SCAN is typically 20 to 30% too narrow, by our tests."], "caution": "Some of these results are doubtful; see the notes after them.", "structure": {"cell": {"a": 20.809, "b": 5.871, "c": 5.381, "beta": 92.55}, "sites": [["Zn", "8f", 0.2211, 0.151, 0.2226], ["Sn", "4e", 0, 0.185, 0.25], ["Ta", "8f", 0.126, 0.3408, 0.7149], ["O", "8f", 0.0692, 0.1136, 0.6157], ["O", "8f", 0.0822, 0.4126, 0.0193], ["O", "8f", 0.1825, 0.3877, 0.4173], ["O", "8f", 0.199, 0.1496, 0.8539]], "relaxed_in": "r²SCAN", "starting_structure": "a calculated one from the Materials Project"}, "values": {"sites": {"Zn": {"Vzz_1e21_V_per_m2": 7.36, "asymmetry": 0.22, "Vzz_axis": "at 73° to its shortest bond (to O)", "isotope": "67Zn", "quadrupole_coupling_size_MHz": 21.7, "highest_NQR_line_MHz": 6.45}, "Sn": {"Vzz_1e21_V_per_m2": 1.96, "asymmetry": 0.16}, "Ta": {"Vzz_1e21_V_per_m2": -9.5, "asymmetry": 0.88, "isotope": "181Ta", "quadrupole_coupling_size_MHz": 728, "highest_NQR_line_MHz": 143}, "O1": {"Vzz_1e21_V_per_m2": -2.09, "asymmetry": 0.22, "isotope": "17O", "quadrupole_coupling_size_MHz": 1.29, "highest_NQR_line_MHz": 0.384}, "O2": {"Vzz_1e21_V_per_m2": 1.02, "asymmetry": 0.4, "isotope": "17O", "quadrupole_coupling_size_MHz": 0.631, "highest_NQR_line_MHz": 0.184}, "O3": {"Vzz_1e21_V_per_m2": 3.23, "asymmetry": 0.62, "isotope": "17O", "quadrupole_coupling_size_MHz": 2.0, "highest_NQR_line_MHz": 0.563}, "O4": {"Vzz_1e21_V_per_m2": -2.21, "asymmetry": 0.3, "isotope": "17O", "quadrupole_coupling_size_MHz": 1.37, "highest_NQR_line_MHz": 0.403}}}, "ground_state": {"method": "r²SCAN", "program": "dft", "energy_above_hull_meV_per_atom": 73, "magnetic_order": "none"}, "notes_on_the_results": {"notes": ["Where the asymmetry is near 1, Vzz's sign and axis say little."]}, "run_times": {"this_property": ["r²SCAN single point with electric field gradients (26 atoms, 128 k-points): 16 s on 16 vCPUs (AMD EPYC)."]}}